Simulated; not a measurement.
{"formula": "Ca6MgIn", "space_group": "I4/mmm", "property": "plasma frequency and Fermi velocity", "method": {"name": "r²SCAN", "program": "The DFT code and BoltzTraP2 26.3.1", "known_error": "In our tests on 28 metals, its plasma frequencies missed the measured ones by 13% in the median and were mostly too high, most of all in the magnets Fe and FeSn, at 1.7 and 2.6 times the measured."}, "notes": ["BoltzTraP2 interpolated the bands from 1183 irreducible k-points. The sums over the Fermi surface are at 300 K, without spin–orbit coupling. The plasma frequency is Drude's, unscreened. All electrons are taken to have one mean free path λ, which isn't calculated. Correlations that make electrons heavier are left out."], "values": {"plasma_frequency_eV": 3.61, "rms_fermi_velocity_1e5_m_per_s": 4.77, "resistivity_times_mean_free_path_1e-16_ohm_m2": 19.3, "lowest_plasma_frequency_eV": 3.27, "highest_plasma_frequency_eV": 4.21, "resistivity_times_mean_free_path_along_best_axis_1e-16_ohm_m2": 15.3, "resistivity_times_mean_free_path_along_worst_axis_1e-16_ohm_m2": 22.3}, "structure": {"cell": {"a": 5.486, "c": 19.216}, "sites": [["Ca", "4e", 0, 0, 0.2488], ["Ca", "8g", 0, 0.5, 0.1007], ["Mg", "2a", 0, 0, 0], ["In", "2b", 0, 0, 0.5]], "relaxed_in": "r²SCAN", "starting_structure": "a calculated one from the Alexandria database"}, "ground_state": {"method": "r²SCAN", "program": "dft", "energy_above_hull_meV_per_atom": 41, "magnetic_order": "none"}, "notes_on_the_results": {"notes": ["The plasma frequency is 3.27 eV in the ab plane and 4.21 along c, with a root mean square of 3.61. On their own k-mesh, these sums have 0.79 states per eV and atom at the Fermi level.", "The resistivity times λ is 22.3 × 10⁻¹⁶ Ω m² in the ab plane and 15.3 along c, with a harmonic mean of 19.3."]}, "run_times": {"this_property": ["r²SCAN single point with band energies (8 atoms, 147 k-points, bands at 30 k-points): 17 s on 4 vCPUs (AMD EPYC).", "r²SCAN single point with band energies, 8 runs (8 atoms, 147 k-points): from 11 s (bands at 87 k-points) to 26 s (bands at 1,183 k-points) on 16 vCPUs (AMD EPYC), summing to 2.1 min.", "BoltzTraP2, band interpolation and Boltzmann transport, 5 runs (8 atoms, 7 bands): from 4 s (30 irreducible k-points) to 13 s (1,183 irreducible k-points) on 4 vCPUs (AMD EPYC), summing to 34 s.", "Together these used 37 vCPU-minutes."]}}